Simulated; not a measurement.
{"formula": "SrCa2S3", "space_group": "Immm", "property": "phonon spectrum", "method": {"name": "harmonic phonons by finite displacements in r²SCAN", "program": "The DFT code for the forces and phonopy 4.13 for the interpolation, with our own scripts for the force constants and sums", "known_error": "In our tests of r²SCAN on insulators without moments, the highest optical frequency at Γ, without any longitudinal shift, was typically 1.3% from the measured one (91 crystals) and the entropy at 298 K 1.2% (62), with nine in ten within about 6 and 4%, but one soft polar mode was 30% too low."}, "notes": ["The force constants are from frozen waves at 12 distinct wavevectors, on a superlattice that is at least 14 Å across.", "The LO–TO splitting is from Born charges and ε∞ found by perturbation theory with r²SCAN.", "The optical frequencies at Γ are without the shift of the longitudinal modes.", "The sums over the modes are given whether or not the crystal survives to each temperature, and leave out anharmonicity and thermal expansion.", "An instability between the calculated wavevectors could be missed, as could a weak one to a uniform strain.", "The Debye temperature is that of a Debye spectrum with the same mean frequency, and can lie far from the usual one, which rests on the sound waves.", "The dispersion's lines are in the reciprocal axes of the conventional cell, and run from Γ up to the wave that doubles the primitive cell. A point with * is interpolated, which is least sure for the lowest branches, and can make a real mode imaginary. At ζ = 0 the longitudinal modes have their shift for that direction.", "Wavevectors q are in the reciprocal axes of the conventional cell.", "The remaining notes are on the crystal's structure and ground state.", "The gap in r²SCAN is typically 20 to 30% too narrow, by our tests."], "caution": "The crystal's structure or ground state is in some doubt; see the notes after the results.", "values": {"has_imaginary_modes": false, "highest_frequency_cm-1": 333, "optical_frequencies_at_gamma_cm-1": [122, 136, 150, 160, 165, 181, 189, 212, 213, 215, 219, 221, 242, 248, 257], "highest_longitudinal_frequency_at_gamma_cm-1": 333, "frequencies_at_zone_boundary_cm-1": {"q = (0, 0, 1)": [76, 90, 96, 102, 112, 118, 149, 159, 170, 183, 190, 209, 222, 225, 225, 259, 285, 319], "q = (0, 1/2, 1/2)": [82, 91, 107, 120, 136, 143, 161, 168, 180, 185, 197, 222, 222, 228, 248, 259, 276, 299], "q = (1/2, 0, 1/2)": [92, 103, 119, 128, 133, 149, 168, 181, 195, 196, 198, 200, 216, 229, 241, 253, 254, 267], "q = (1/2, 1/2, 0)": [113, 122, 135, 151, 158, 164, 176, 178, 186, 189, 203, 224, 227, 232, 242, 250, 250, 271]}, "dispersion_cm-1": {"(ζ, 0, 0)": {"ζ = 0": [0, 0, 0, 124, 136, 150, 160, 165, 186, 189, 212, 213, 215, 219, 242, 248, 257, 332], "ζ = 1/4*": [62, 80, 110, 126, 144, 148, 150, 170, 186, 197, 201, 207, 209, 232, 240, 240, 257, 318], "ζ = 1/2": [93, 107, 118, 127, 133, 146, 170, 182, 189, 196, 198, 205, 215, 230, 239, 250, 253, 271], "ζ = 3/4*": [78, 88, 90, 102, 133, 160, 162, 175, 182, 196, 207, 207, 213, 227, 243, 258, 261, 272], "ζ = 1": [76, 90, 96, 102, 112, 118, 149, 159, 170, 183, 190, 209, 222, 225, 225, 259, 285, 319]}, "(0, ζ, 0)": {"ζ = 0": [0, 0, 0, 122, 136, 150, 160, 165, 181, 212, 213, 215, 219, 221, 239, 242, 248, 327], "ζ = 1/4*": [44, 44, 89, 121, 143, 143, 147, 181, 189, 199, 207, 219, 222, 226, 236, 247, 261, 314], "ζ = 1/2": [76, 77, 118, 129, 133, 135, 157, 180, 182, 193, 198, 220, 223, 223, 230, 271, 271, 299], "ζ = 3/4*": [89, 92, 103, 114, 117, 120, 162, 173, 182, 183, 185, 206, 221, 225, 226, 254, 287, 316], "ζ = 1": [76, 90, 96, 102, 112, 118, 149, 159, 170, 183, 190, 209, 222, 225, 225, 259, 285, 319]}, "(0, 0, ζ)": {"ζ = 0": [0, 0, 0, 122, 136, 150, 160, 171, 181, 189, 212, 213, 219, 221, 234, 248, 257, 333], "ζ = 1/4*": [22, 28, 41, 120, 131, 149, 160, 163, 180, 189, 209, 212, 220, 221, 239, 249, 257, 331], "ζ = 1/2": [44, 55, 78, 114, 120, 139, 142, 166, 181, 189, 198, 211, 222, 223, 236, 258, 263, 328], "ζ = 3/4*": [64, 78, 103, 106, 110, 130, 131, 169, 179, 182, 190, 210, 222, 225, 228, 258, 278, 322], "ζ = 1": [76, 90, 96, 102, 112, 118, 149, 159, 170, 183, 190, 209, 222, 225, 225, 259, 285, 319]}}, "density_of_states": {"bin_width_cm-1": 20, "percent_of_modes": [0, 0, 1, 2, 5, 8, 9, 10, 7, 16, 9, 14, 9, 4, 2, 2, 0]}, "mean_frequency_cm-1": 185, "mean_frequency_by_element_cm-1": {"Sr": 131, "Ca": 176, "S": 209}, "debye_temperature_of_the_mean_frequency_K": 355, "widest_gap_cm-1": 0, "zero_point_energy_meV_per_atom": 34.4, "vibrational_free_energy_meV_per_atom": {"50 K": 34, "100 K": 32, "200 K": 16, "298 K": -11, "600 K": -134, "1000 K": -357}, "vibrational_entropy_J_per_K_mol_atoms": {"50 K": 1.9, "100 K": 8.5, "200 K": 21.2, "298 K": 30.1, "600 K": 46.9, "1000 K": 59.5}, "isochoric_heat_capacity_J_per_K_mol_atoms": {"50 K": 5.1, "100 K": 14.4, "200 K": 21.4, "298 K": 23.2, "600 K": 24.5, "1000 K": 24.8}, "isochoric_specific_heat_at_298_K_J_per_g_K": 0.528, "mean_on_site_force_constant_N_per_m": {"Sr": 101, "Ca": 80, "S": 88}, "rms_displacement_along_one_axis_at_298_K_Å": {"Sr": 0.087, "Ca": 0.093, "S": 0.09}, "rms_displacement_along_one_axis_at_0_K_Å": {"Sr": 0.041, "Ca": 0.051, "S": 0.053}, "rms_displacement_by_axis_at_298_K_Å": {"Sr": {"a": 0.087, "b": 0.084, "c": 0.089}, "Ca": {"a": 0.092, "b": 0.096, "c": 0.091}, "S": {"a": 0.089, "b": 0.091, "c": 0.089}}}, "structure": {"cell": {"a": 4.104, "b": 5.835, "c": 12.338}, "sites": [["Sr", "2a", 0, 0, 0], ["Ca", "4i", 0, 0, 0.3333], ["S", "2d", 0.5, 0, 0.5], ["S", "4j", 0.5, 0, 0.1744]], "relaxed_in": "r²SCAN", "starting_structure": "a calculated one from the Alexandria database"}, "ground_state": {"method": "r²SCAN", "program": "dft", "energy_above_hull_meV_per_atom": 18, "magnetic_order": "none"}, "notes_on_the_results": {"notes": ["The zone's boundary is listed only where a wave doubles the cell. The softest mode there has 65% of its kinetic energy on Sr, 22% on S and 13% on Ca, and moves the atoms mostly along b. Sr moves furthest.", "The spectrum has no gap wider than 6 cm⁻¹.", "The remaining notes are on the crystal's structure and ground state.", "Another structure of this formula, one from OQMD in space group P-3m1, lies 6 meV per atom below the crystal."]}, "run_times": {"this_property": ["r²SCAN single point, 32 runs: from 7 s (6 atoms, 128 k-points) to 23 s (12 atoms, 64 k-points) on 4 vCPUs (AMD EPYC), summing to 9.3 min.", "r²SCAN single point, 31 runs (24 atoms, 32 k-points): 9 to 18 s each on 16 vCPUs (AMD EPYC), summing to 7.0 min.", "r²SCAN DFPT permittivity and Born charges with their ground state (6 atoms, 64 k-points, further k-points of its own for the field's response): 23 s on 4 vCPUs (AMD EPYC).", "phonopy, phonon spectrum and thermal properties from given force constants (6 atoms): 2 s on 4 vCPUs (AMD EPYC).", "phonopy, phonon density of states from given force constants (6 atoms): 2 s on 4 vCPUs (AMD EPYC).", "phonopy, phonon dispersion from given force constants (6 atoms): 2 s on 4 vCPUs (AMD EPYC).", "Together these used 2.5 vCPU-hours."]}}